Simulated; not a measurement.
{"formula": "TaRu5", "space_group": "Cmmm", "property": "Bader charges", "method": {"name": "r²SCAN, with Bader's analysis of the density", "program": "our DFT code", "known_error": "In our tests on over 100 crystals, our DFT code's and VASP's mean charges of an element differed by 0.01 e in the median, and by about 0.3 e at most, in perchlorates, where our DFT code's match a calculation with all the electrons."}, "notes": ["Sites are numbered by element in the order of the structure's list, and are given only where an element's atoms differ by 0.05 e or more.", "A Bader charge is not an oxidation state: in a salt it's usually smaller, and in an alloy it also counts how the atoms share the space.", "Our own script averages the atoms' charges, and gives any maximum of the density on a bond between two like atoms of a non-metal or metalloid to those atoms.", "Electrons between the atoms, as in an electride, count as an atom's unless the density has a maximum there.", "The values leave out spin–orbit coupling."], "caution": "The crystal's structure or ground state is in some doubt; see the notes after the results.", "structure": {"cell": {"a": 3.827, "b": 11.747, "c": 3.807}, "sites": [["Ta", "2a", 0, 0, 0], ["Ru", "2c", 0.5, 0, 0.5], ["Ru", "4i", 0, 0.3251, 0], ["Ru", "4j", 0, 0.173, 0.5]], "relaxed_in": "r²SCAN", "starting_structure": "a calculated one from the Alexandria database"}, "values": {"mean_charges_e": {"Ta": 1.43, "Ru": -0.29}, "charges_of_unlike_sites_e": {"Ru1": -0.52, "Ru2": -0.21, "Ru3": -0.24}, "mean_basin_volumes_Å3": {"Ta": 12.4, "Ru": 14.6}}, "ground_state": {"method": "r²SCAN", "program": "our DFT code", "energy_above_hull_meV_per_atom": 82, "magnetic_order": "none"}, "notes_on_the_results": {"notes": ["The remaining notes are on the crystal's structure and ground state.", "Another structure of this formula, one from Alexandria in space group P-62m, lies 7 meV per atom below the crystal."]}, "run_times": {"this_property": ["Our DFT code, r²SCAN single point with Bader charges (6 atoms, 972 k-points): 53 s on 4 vCPUs (Intel Xeon)."]}}